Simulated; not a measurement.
{"series": "The residual resistivity of metals with Al on sites of the host, about 6 for each 100 of all the crystal's sites", "what_changes": "the host", "about": "These values are gathered from the members' own records, and the series may have further members that aren't given here. A pair of members is compared in the methods that have both. The methods disagree on it if two put it in opposite orders, each by more than any stated margin, and it's otherwise too close to tell if one is within that margin. Signs are counted likewise. A percentage is null where the mean size is within the margin. Agreement between methods doesn't show that they're right.", "quantities": [{"quantity": "the residual resistivity, in µΩ·cm", "methods_and_checks": ["The Kubo–Greenwood formula on plane-wave DFT in VASP, with our own extrapolation from an added scattering rate η to none, in three random supercells of about 200 sites, with their atoms at rest after relaxations by a learned potential and then PBEsol. The cells' scatter leaves a value unsure by several per cent or more, in all the methods alike, so close members' order is unsure. We didn't calculate whether a crystal would hold so much disorder. We compared about 680 of our results with about 3 defects for each 100 sites, in PBEsol, with the dilute limit by another method and program, which they needn't match exactly. In hosts with ample carriers, about 530 defects with no spin gave a median of 0.99 times that limit, with four fifths between 0.78 and 1.22 times, and all between 0.3 and 2.5. Another 70 weak scatterers, whose limit is under 5 µΩ·cm, gave 0.8 to 2.3 times, and 34 that were run with spin 0.2 to 1.9. In semimetals and other hosts with few carriers, 46 gave 0.1 to 3.3 times. That leaves out the cases that we call unresolved and ten whose guests lay in another place, and no larger amount was compared. The functionals share these errors, so their spread is no bound on them. This method narrowly passed its lab check on crystals. r²SCAN (or PBEsol, for three with moments) was off by a factor of 1.32 on average, where our limit for passing is 1.35, against the measured residual resistivities of 21 crystals with 2 to 26% of vacancies or solutes. It gave 0.6 to 1.3 times the measured value, but 3.5 times for one nitride whose perfect crystal is unstable. It put in the right order all ten pairs that differ only in amount, and whose measured values differ by over 20%. None had interstitials or exchanged atoms, and none was of NiAl, TiN, Ru, Mo, Rh or Ir."], "members": [{"member": "Cu (fcc), with 5.8 for each 100 of all its sites", "r²SCAN": 5.2, "PBEsol": 4.8, "LDA": 4.8}, {"member": "Ir (fcc), with 5.8 for each 100 of all its sites", "note": "Spin–orbit coupling, which these values lack, raised the resistivity of a lone defect of their sort by 15% in our other runs.", "r²SCAN": 23.5, "PBEsol": 23.5, "LDA": 23.3}, {"member": "Mo (bcc), with 6.0 for each 100 of all its sites", "r²SCAN": 40.1, "PBEsol": 37.5, "LDA": 36.8}, {"member": "Rh (fcc), with 5.8 for each 100 of all its sites", "r²SCAN": 19.7, "PBEsol": 19.9, "LDA": 19.8}, {"member": "Ru (hcp), with 6.2 for each 100 of all its sites", "r²SCAN": 42.8, "PBEsol": 43.0, "LDA": 42.3}, {"member": "Ta (bcc), with 6.0 for each 100 of all its sites", "r²SCAN": 31.5, "PBEsol": 30.4, "LDA": 29.9}, {"member": "Ti (hcp), with 6.2 for each 100 of all its sites", "r²SCAN": 86.5, "PBEsol": 91.4, "LDA": 92.8}, {"member": "W (bcc), with 6.0 for each 100 of all its sites", "note": "Spin–orbit coupling, which these values lack, raised the resistivity of a lone defect of their sort by 46% in our other runs.", "r²SCAN": 60.7, "PBEsol": 54.1, "LDA": 51.9}], "agreement": {"margin": 2.0, "all methods": {"on_each_member's_sign": {"agree": 8, "disagree": 0}, "on_each_pair's_order": {"agree": 28, "disagree": 0}}, "PBEsol against r²SCAN": {"on_each_member's_sign": {"agree": 8, "disagree": 0}, "on_each_pair's_order": {"agree": 28, "disagree": 0}, "mean_difference": -0.675, "mean_absolute_difference_as_percent_of_the_mean_size": 5.2, "mean_absolute_difference_in_changes_between_members_as_percent_of_their_mean_size": 11.8}, "LDA against r²SCAN": {"on_each_member's_sign": {"agree": 8, "disagree": 0}, "on_each_pair's_order": {"agree": 28, "disagree": 0}, "mean_difference": -1.05, "mean_absolute_difference_as_percent_of_the_mean_size": 6.8, "mean_absolute_difference_in_changes_between_members_as_percent_of_their_mean_size": 15.1}}}]}